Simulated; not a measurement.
{"series": "The residual resistivity of amorphous Ni–Al–C with about 10 at.% C", "what_changes": "the share of Al, in place of Ni", "about": "These values are gathered from the members' own records, and the series may have further members that aren't given here. A pair of members is compared in the methods that have both. The methods disagree on it if two put it in opposite orders, each by more than any stated margin, and it's otherwise too close to tell if one is within that margin. Signs are counted likewise. A percentage is null where the mean size is within the margin. Agreement between methods doesn't show that they're right.", "quantities": [{"quantity": "the residual resistivity, in µΩ·cm", "methods_and_checks": ["The Kubo–Greenwood formula on plane-wave DFT in VASP, with our own extrapolation from an added scattering rate η to none, in three glasses of about 140 atoms that a learned potential quenched, with their atoms at rest after relaxations by a learned potential and then PBEsol. The cells' scatter leaves a value unsure by several per cent or more, in all the methods alike, so close members' order is unsure. We haven't tested the size of the glass's cell, or the speed of its quench. This method missed its lab check on glasses. r²SCAN (or PBEsol, for one with moments) was off by a factor of 1.5 on average, where our limit for passing is 1.35, against the measured resistivities of 14 amorphous alloys of transition metals with Si, Al or N. It was too low for 12 of them, and sevenfold too low for the richest in Si. It also put two of Ti with Si in the wrong order, among three pairs that differ only in composition. All were of two elements, only one had N, and none had Cu, Ru, Rh, Ir, B, C, O or two transition metals."], "members": [{"member": "17.9 at.% Al", "note": "Its moments began parallel, and its electrons' spins never flip. Unaligned moments or spin–orbit coupling could raise the value. r²SCAN tends to overestimate metals' moments. Up to 2 of a cell's light atoms ended within 1.6 Å of another, and so are bonded to each other.", "PBEsol": 94.6, "r²SCAN": 97.0, "LDA": 93.5}, {"member": "35.7 at.% Al", "note": "Up to 6 of a cell's light atoms ended within 1.6 Å of another, and so are bonded to each other. A relaxation stopped early, with forces of up to 0.18 eV/Å and pressures of up to 0.2 GPa.", "r²SCAN": 155.0, "PBEsol": 150.0, "LDA": 148.0}, {"member": "54.3 at.% Al", "note": "Up to 7 of a cell's light atoms ended within 1.6 Å of another, and so are bonded to each other. A relaxation stopped early, with forces of up to 0.13 eV/Å and pressures of up to 0.2 GPa.", "r²SCAN": 156.0, "PBEsol": 148.0, "LDA": 145.0}], "agreement": {"margin": 10.0, "all methods": {"on_each_member's_sign": {"agree": 3, "disagree": 0}, "on_each_pair's_order": {"agree": 2, "disagree": 0, "too_close_to_tell": 1}}, "r²SCAN against PBEsol": {"on_each_member's_sign": {"agree": 3, "disagree": 0}, "on_each_pair's_order": {"agree": 2, "disagree": 0, "too_close_to_tell": 1}, "mean_difference": 5.13, "mean_absolute_difference_as_percent_of_the_mean_size": 3.9, "mean_absolute_difference_in_changes_between_members_as_percent_of_their_mean_size": 10.1}, "LDA against PBEsol": {"on_each_member's_sign": {"agree": 3, "disagree": 0}, "on_each_pair's_order": {"agree": 2, "disagree": 0, "too_close_to_tell": 1}, "mean_difference": -2.03, "mean_absolute_difference_as_percent_of_the_mean_size": 1.6, "mean_absolute_difference_in_changes_between_members_as_percent_of_their_mean_size": 3.4}}}]}